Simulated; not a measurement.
{"formula": "Ba3Sn2Bi3", "space_group": "C2/m", "property": "optical response and colour of a metal", "method": {"name": "r²SCAN+rVV10", "program": "dft", "known_error": "In our tests on 21 metals, its reflectance near 633 nm missed the measured one by 4 percentage points in the median, but by 19 to 28 in copper, TiN and AuAl₂, and in an earlier test by 38 in VN."}, "notes": ["The spectrum is that of independent particles, without local fields or spin–orbit coupling. The free electrons' damping isn't calculated, but taken as 0.1 eV. The transitions between bands are smeared by 0.1 eV, and their lifetimes, which would smooth peaks and dips, are left out.", "A reflectance is a flat surface's at normal incidence, and the colour is that of its mirror reflection in daylight. They and ε are means over polarisations. The film is free-standing and has that mean ε, and the sunlight is AM1.5G. The sphere is far smaller than the wavelength, and a value for a range is a mean over photon energy.", "The lowest plasmon is taken as the first energy at which ε₁ rises through zero with an ε₂ under 2, or under 5 if that zero is sharp. The strongest peak of energy loss can lie far higher. Over 8 eV ε₁ often grazes zero, so the plasmon can be many eV wide, and another zero could have counted. Its energy hasn't been tested against measurement."], "values": {"unscreened_plasma_energy_of_free_electrons_eV": 2.77, "least_unscreened_plasma_energy_over_polarisations_eV": 1.9, "polarisation_of_plasmon_and_onset": "in the direction in which the crystal conducts best", "lowest_plasmon_eV": 9.97, "interband_onset_eV": null, "reflectance_percent": {"450 nm": 48, "550 nm": 47, "633 nm": 45, "650 nm": 45}, "permittivity_at_633_nm": {"ε1": 5.7, "ε2": 16}, "interband_ε2": {"0.5 eV": 16, "0.75 eV": 19, "1 eV": 19, "1.25 eV": 20, "1.5 eV": 14, "2 eV": 16, "3 eV": 12, "5 eV": 6.2}, "colour_CIELAB": {"L*": 74, "a*": -2, "b*": -1, "C*": 2}, "sunlight_absorbed_by_an_opaque_piece_percent": 53, "daylight_through_a_10_nm_film_percent": 28, "width_of_hyperbolic_range_eV": 0.0, "absorption_of_a_small_sphere_in_water_um2_per_um3": {"400 to 700 nm": 15, "700 to 1350 nm": 5.8}, "mean_interband_ε2_from_800_to_2500_nm": 18}, "structure": {"cell": {"a": 23.846, "b": 4.995, "c": 5.045, "beta": 93.77}, "sites": [["Ba", "2a", 0, 0, 0], ["Ba", "4i", 0.1529, 0, 0.4944], ["Sn", "4i", 0.2729, 0, 0.1214], ["Bi", "2d", 0, 0.5, 0.5], ["Bi", "4i", 0.394, 0, 1.0018]], "relaxed_in": "r²SCAN+rVV10", "starting_structure": "a calculated one from the Alexandria database"}, "ground_state": {"method": "r²SCAN+rVV10", "program": "dft", "energy_above_hull_meV_per_atom": 53, "magnetic_order": "none"}, "notes_on_the_results": {"notes": ["The free electrons' plasma energy is 2.77 eV (3.9 at 15° from a, 2.1 along b and 1.9 at 19° from c). The plasmon is given for light polarised in the direction in which the crystal conducts best. That polarisation's ε₁ first rises through zero at 0.83 eV, but with an ε₂ of 25 that is too damped to count as a plasmon. The lowest zero that is sharp, or has little loss, is the plasmon at 9.97 eV.", "Up to 8 eV, the mean ε₂ of the transitions between bands has local peaks of 20 at 1.2 eV and 16 at 1.9 eV. For light polarised in the direction in which the crystal conducts best, the ε₂ of the transitions between bands is already over 1 at 0.3 eV, the lowest energy that is looked at, so no onset is given. A clear window, in which it stays under 1 just above the plasmon, is looked for only where the plasmon lies under 5 eV.", "At 633 nm, by axis, ε is 0.35 + 18i at 27° from a, 5.9 + 21i at 31° from c and 11 + 9.3i along b. Depending on the polarisation, the reflectance runs from 37 to 56%, a contrast of 19 points.", "The absorption of a small sphere of it in water has no strong, clear peak between 0.5 and 5 eV, but rises to 86 μm² per μm³ by 5 eV. The sphere's plasmon needs ε₁ near −3.5 and a small ε₂.", "From 2.00 eV to 4.05 eV, ε₁ is negative for one polarisation and positive for another, and that is the widest of several such stretches. But to count as hyperbolic it has to be larger in size than ε₂ in both, and no such range is 0.05 eV wide. Within that stretch it comes nearest at 2.51 eV, where ε is −9.2 + 17i at 17° from a and 8.8 + 17i along b."]}, "run_times": {"this_property": ["r²SCAN+rVV10 single point with independent-particle optics (8 atoms, 243 k-points, 146 bands, k·p interpolation between the k-points): 49 s on 16 vCPUs (AMD EPYC)."]}}